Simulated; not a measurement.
{"material": "amorphous SiO₂/largely crystalline HfO₂ with an oxide layer of Ge", "family": "dipole layers between amorphous silica and largely crystalline hafnia", "design": {"dopant": "Ge", "codopant": null, "share": 50}, "added_cations_1e14_per_cm2": {"Ge": 7.26}, "method": "Learned potentials made this structure. NEP89 quenched the two films, and PET-MAD relaxed them, and then, with every mass set to 25 u, melted the middle of the stack at 5000 K, held it at 3200 K for 4.5 ps, cooled it to 1400 K in 9 ps and then to 100 K, and relaxed it. r²SCAN at 500 eV (PAW, Γ point, dipole correction) then relaxed it for up to 12 steps, towards 0.12 eV/Å. Atoms tagged 0 stayed where the potentials put them, and those tagged 2 moved as one body. The undoped stacks' and crystalline oxides' values were calculated beforehand in the DFT code, with the same PAW files. A threshold shift is the vacuum step of a blank, which is the same stack with a layer of HfO₂, less this stack's.", "check_against_measurements": "This method missed its check: for six elements, differences between mean shifts were 0.32 V off, where 0.25 was allowed and predicting no change gives 0.44. That supports a large change's direction, and not its size. The other quantities are unchecked. No measured shift was compared for Ge.", "limits": "There is no silicon channel, gate metal or fixed charge, and the layer was put at the interface by hand. The potentials have no explicit long-range electrostatics. PET-MAD's energies favour large dipoles more than r²SCAN's do, so it probably exaggerates differences between layers. The slab's free faces can set its gap. The melt's height is fixed by an assumed volume for each oxide, which the added thickness mostly repeats.", "note": "This is one small glass. Its step scatters from glass to glass by 0.6 to 1.2 V, depending on the layer, so only the mean of many is a prediction. A state's shares are as the DFT code divides it among the atoms, and another division would give other shares.", "zero_of_the_shifts": "The blank only adds HfO₂ to HfO₂, which should shift nothing, yet its vacuum step lies 0.26 ± 0.05 V from that of the stack with no layer, for an unknown cause. So the zero of these shifts is unsure by about that much, and those from the blank were mostly more negative than the measured ones.", "threshold_shift_of_all_cells_V": {"mean": 0.011, "standard_error": 0.078, "cells": 122, "mean_from_the_stack_with_no_layer": 0.277}, "r2SCAN": {"vacuum_step_hafnia_less_silica_eV": -1.295, "slab_gap_eV": 3.825, "highest_filled_state_shares": {"Si": 0.0, "O": 0.96, "Hf": 0.04, "Ge": 0.0}, "lowest_empty_state_shares": {"Si": 0.02, "O": 0.6, "Hf": 0.1, "Ge": 0.28}, "threshold_shift_V": -0.124, "largest_force_left_eV_per_angstrom": 0.077, "dopants": {"Ge": {"effective_coordination_number": 3.99, "oxygen_bond_angstrom": 1.757, "share_of_its_oxygens_on_Si": 0.44, "share_of_its_oxygens_on_Hf": 0.44}}, "Si_O_Si_bridges": 41, "oxygens_on_one_Si": 14, "O_O_bonds": 0}, "structure_from_the_learned_potentials": {"cell_angstrom": [10.5, 10.5, 29.0], "elements": "Si O O Si Si Si Si O O Si Si O Si O O O O O O Si O O Si O O O O Si O Si O Si O O O O O O Si O O O Si O Si O Si Si O Si O Si Si O O Si O O O O O O O Si O Si O O O O O O O O O Hf Hf Hf O O O Hf O Hf O Hf O Hf Hf Hf O O O Hf O O Hf Hf O O Hf Hf O O O Hf O O Hf O O Hf O O O O O Hf Hf O O Hf O O Hf O O Hf Hf O O O O O O O O O O O Hf O O O O O O O Ge Ge O O O O O Ge Ge O O O Ge O O Ge Ge O Ge O", "tags": "000110000011010101110110011001011111011101001111100011011110010010101010121212222212222122112112112121211122111211212122112212222111211211211122111111111111111111111111", "positions_angstrom": [[0.76, 0.581, 5.86], [4.452, 4.374, 8.026], [8.65, 3.185, 6.749], [0.883, 3.278, 12.631], [9.907, 4.672, 10.457], [4.683, 7.5, 6.559], [5.706, 1.906, 5.952], [0.191, 9.733, 6.567], [2.17, 0.05, 5.208], [8.631, 1.666, 6.16], [6.351, 6.264, 10.483], [4.94, 6.943, 10.173], [9.533, 9.768, 7.709], [9.411, 5.981, 13.545], [4.379, 6.017, 5.947], [7.216, 6.749, 11.789], [1.183, 1.844, 6.785], [1.251, 0.614, 10.935], [0.716, 6.45, 15.268], [9.228, 9.627, 13.431], [5.341, 3.475, 5.688], [5.457, 10.321, 9.665], [4.661, 4.304, 11.782], [3.704, 10.429, 7.462], [3.813, 7.754, 7.915], [3.816, 0.54, 11.758], [10.291, 6.242, 10.49], [9.352, 4.511, 7.353], [2.787, 3.875, 6.049], [0.517, 5.907, 13.767], [4.206, 8.718, 5.569], [5.243, 1.804, 13.768], [10.075, 9.999, 9.22], [4.974, 3.002, 12.715], [7.83, 8.89, 13.507], [5.391, 8.99, 12.098], [7.197, 1.58, 5.41], [3.422, 8.985, 10.266], [3.566, 3.42, 9.113], [8.612, 4.382, 11.366], [8.646, 0.603, 7.402], [3.577, 4.008, 10.616], [1.56, 3.396, 6.997], [2.054, 3.38, 8.542], [3.618, 7.565, 9.521], [1.13, 4.418, 13.739], [1.11, 7.011, 10.993], [2.286, 0.796, 12.172], [2.32, 6.689, 9.954], [7.62, 7.162, 7.708], [9.89, 1.242, 5.167], [4.726, 0.668, 8.493], [4.6, 9.835, 11.004], [10.049, 2.506, 13.193], [8.622, 8.436, 7.705], [0.121, 9.974, 10.728], [7.243, 6.625, 9.189], [3.937, 1.854, 9.293], [2.168, 2.327, 12.648], [9.582, 4.357, 8.949], [0.354, 4.46, 6.718], [0.826, 8.568, 10.981], [4.675, 0.869, 5.233], [4.265, 4.461, 6.402], [9.258, 0.304, 14.563], [3.661, 10.243, 5.837], [0.608, 3.82, 11.137], [8.454, 5.859, 7.124], [1.333, 6.626, 12.553], [5.608, 1.663, 7.57], [5.048, 9.86, 18.011], [6.298, 7.531, 6.821], [2.219, 4.477, 17.102], [6.57, 1.596, 23.831], [8.318, 9.216, 18.913], [5.132, 1.595, 22.305], [4.966, 0.768, 16.413], [10.387, 5.09, 22.301], [6.244, 10.344, 22.018], [9.015, 5.089, 23.769], [3.718, 6.85, 21.826], [10.382, 1.594, 22.302], [4.048, 1.184, 14.669], [5.129, 8.596, 22.311], [3.716, 10.348, 21.823], [7.717, 10.343, 23.403], [8.976, 3.335, 21.818], [3.67, 6.793, 19.647], [7.72, 6.843, 23.403], [7.72, 3.34, 23.401], [7.021, 0.64, 17.096], [4.783, 3.734, 17.804], [3.758, 8.6, 23.783], [1.088, 5.397, 18.524], [10.301, 5.261, 20.173], [8.97, 6.845, 21.818], [3.657, 10.469, 19.398], [9.954, 10.25, 19.594], [1.318, 8.595, 23.83], [3.275, 1.04, 17.462], [2.467, 6.845, 23.408], [9.234, 3.524, 19.722], [6.253, 3.343, 22.01], [4.786, 1.528, 20.097], [1.242, 9.162, 16.084], [3.823, 3.34, 19.721], [1.003, 3.342, 22.01], [6.576, 5.091, 23.831], [1.299, 1.677, 17.794], [4.599, 6.294, 17.815], [6.975, 7.158, 18.472], [2.469, 3.343, 23.404], [5.111, 5.116, 20.131], [1.399, 10.393, 18.94], [0.996, 6.845, 22.017], [4.335, 8.642, 20.121], [0.994, 10.346, 22.017], [8.805, 7.075, 19.605], [2.465, 10.346, 23.407], [9.01, 8.595, 23.773], [8.658, 2.68, 15.755], [6.916, 8.964, 17.411], [3.76, 1.595, 23.779], [3.725, 3.341, 21.822], [6.389, 5.182, 18.405], [6.245, 6.846, 22.02], [1.323, 5.092, 23.83], [10.381, 8.596, 22.303], [5.136, 5.092, 22.306], [3.054, 7.92, 14.195], [5.757, 7.454, 14.174], [10.295, 8.395, 20.252], [8.966, 10.346, 21.816], [2.566, 4.989, 19.847], [9.752, 0.826, 17.723], [6.57, 8.594, 23.833], [5.742, 9.582, 15.537], [5.994, 4.724, 10.916], [1.318, 1.598, 23.832], [4.2, 5.287, 15.199], [10.231, 7.852, 16.26], [7.741, 2.912, 18.47], [3.764, 5.094, 23.775], [9.01, 1.59, 23.776], [9.957, 6.725, 17.954], [2.258, 2.284, 19.448], [2.089, 7.137, 18.576], [10.399, 8.558, 13.975], [10.056, 1.816, 14.78], [1.669, 8.956, 14.394], [6.232, 0.611, 13.34], [8.382, 8.438, 16.21], [4.122, 5.595, 12.612], [7.145, 4.459, 13.701], [7.9, 5.164, 19.706], [3.838, 4.981, 16.852], [8.313, 1.734, 17.324], [9.98, 1.659, 20.234], [9.523, 10.14, 11.918], [7.105, 4.901, 16.542], [6.126, 9.24, 13.742], [0.093, 3.465, 18.243], [1.804, 10.367, 13.411], [4.268, 6.624, 14.028], [7.196, 3.78, 15.271], [5.973, 2.517, 15.193], [8.058, 5.465, 12.605], [0.91, 1.916, 15.791]]}, "structure_after_r2SCAN": {"cell_angstrom": [10.5, 10.5, 29.0], "elements": "Si O O Si Si Si Si O O Si Si O Si O O O O O O Si O O Si O O O O Si O Si O Si O O O O O O Si O O O Si O Si O Si Si O Si O Si Si O O Si O O O O O O O Si O Si O O O O O O O O O Hf Hf Hf O O O Hf O Hf O Hf O Hf Hf Hf O O O Hf O O Hf Hf O O Hf Hf O O O Hf O O Hf O O Hf O O O O O Hf Hf O O Hf O O Hf O O Hf Hf O O O O O O O O O O O Hf O O O O O O O Ge Ge O O O O O Ge Ge O O O Ge O O Ge Ge O Ge O", "tags": "000110000011010101110110011001011111011101001111100011011110010010101010121212222212222122112112112121211122111211212122112212222111211211211122111111111111111111111111", "positions_angstrom": [[0.76, 0.581, 5.86], [4.452, 4.374, 8.026], [8.65, 3.185, 6.749], [0.951, 3.428, 12.578], [9.935, 4.792, 10.421], [4.683, 7.5, 6.559], [5.706, 1.906, 5.952], [0.191, 9.733, 6.567], [2.17, 0.05, 5.208], [8.631, 1.666, 6.16], [6.382, 6.356, 10.475], [4.984, 7.046, 10.15], [9.533, 9.768, 7.709], [9.441, 6.104, 13.581], [4.379, 6.017, 5.947], [7.234, 6.869, 11.769], [1.183, 1.844, 6.785], [1.34, 0.723, 10.815], [0.782, 6.638, 15.236], [9.316, 9.81, 13.368], [5.341, 3.475, 5.688], [5.498, 10.333, 9.638], [4.713, 4.415, 11.709], [3.704, 10.429, 7.462], [3.813, 7.754, 7.915], [3.887, 0.648, 11.699], [10.285, 6.374, 10.403], [9.352, 4.511, 7.353], [2.787, 3.875, 6.049], [0.556, 6.026, 13.765], [4.206, 8.718, 5.569], [5.316, 1.926, 13.665], [10.107, 10.03, 9.193], [5.026, 3.115, 12.626], [7.93, 9.049, 13.422], [5.444, 9.101, 12.097], [7.197, 1.58, 5.41], [3.449, 9.047, 10.273], [3.57, 3.43, 9.104], [8.671, 4.518, 11.372], [8.646, 0.603, 7.402], [3.61, 4.085, 10.575], [1.56, 3.396, 6.997], [2.054, 3.38, 8.542], [3.635, 7.626, 9.522], [1.163, 4.532, 13.736], [1.109, 7.11, 10.956], [2.354, 0.947, 12.064], [2.335, 6.76, 9.948], [7.62, 7.162, 7.708], [9.89, 1.242, 5.167], [4.726, 0.668, 8.493], [4.641, 9.901, 10.987], [10.119, 2.632, 13.096], [8.622, 8.436, 7.705], [0.192, 10.088, 10.682], [7.291, 6.663, 9.193], [3.941, 1.864, 9.288], [2.236, 2.48, 12.539], [9.582, 4.357, 8.949], [0.354, 4.46, 6.718], [0.867, 8.676, 10.99], [4.675, 0.869, 5.233], [4.265, 4.461, 6.402], [9.343, 0.474, 14.516], [3.661, 10.243, 5.837], [0.679, 4.011, 11.103], [8.454, 5.859, 7.124], [1.328, 6.699, 12.504], [5.608, 1.663, 7.57], [5.08, 10.145, 17.894], [6.298, 7.531, 6.821], [2.336, 4.798, 17.034], [6.67, 1.996, 23.723], [8.392, 9.55, 18.853], [5.232, 1.995, 22.198], [5.011, 1.006, 16.313], [10.488, 5.49, 22.193], [6.344, 10.744, 21.911], [9.115, 5.489, 23.662], [3.818, 7.25, 21.718], [10.482, 1.994, 22.194], [4.118, 1.275, 14.535], [5.23, 8.996, 22.203], [3.816, 10.748, 21.715], [7.817, 10.743, 23.295], [9.076, 3.735, 21.71], [3.777, 7.177, 19.519], [7.82, 7.243, 23.296], [7.821, 3.74, 23.293], [7.049, 0.96, 17.067], [4.899, 4.073, 17.732], [3.859, 9.0, 23.675], [1.205, 5.759, 18.434], [10.41, 5.634, 20.07], [9.07, 7.245, 21.711], [3.738, 10.851, 19.298], [10.025, 10.619, 19.512], [1.418, 8.995, 23.722], [3.36, 1.416, 17.375], [2.567, 7.245, 23.3], [9.34, 3.899, 19.616], [6.353, 3.743, 21.902], [4.89, 1.904, 19.992], [1.4, 9.366, 15.961], [3.924, 3.711, 19.626], [1.104, 3.742, 21.902], [6.676, 5.491, 23.723], [1.372, 2.045, 17.718], [4.695, 6.635, 17.681], [7.076, 7.482, 18.352], [2.569, 3.742, 23.297], [5.223, 5.5, 20.02], [1.472, 10.772, 18.841], [1.096, 7.244, 21.909], [4.425, 9.026, 20.032], [1.094, 10.746, 21.909], [8.908, 7.451, 19.503], [2.565, 10.746, 23.299], [9.111, 8.995, 23.666], [8.683, 2.905, 15.644], [7.001, 9.276, 17.32], [3.86, 1.995, 23.672], [3.826, 3.741, 21.714], [6.497, 5.525, 18.31], [6.345, 7.246, 21.912], [1.424, 5.492, 23.723], [10.481, 8.995, 22.195], [5.236, 5.492, 22.199], [3.128, 8.073, 13.996], [5.855, 7.627, 14.162], [10.404, 8.771, 20.146], [9.067, 10.745, 21.709], [2.678, 5.378, 19.752], [9.806, 1.164, 17.639], [6.671, 8.994, 23.726], [5.874, 9.8, 15.476], [6.044, 4.806, 10.842], [1.418, 1.998, 23.724], [4.297, 5.478, 15.09], [10.333, 8.126, 16.158], [7.838, 3.246, 18.398], [3.864, 5.494, 23.668], [9.11, 1.99, 23.668], [10.058, 7.056, 17.872], [2.363, 2.656, 19.353], [2.197, 7.508, 18.454], [10.49, 8.739, 13.894], [10.096, 2.009, 14.708], [1.773, 9.126, 14.272], [6.343, 0.766, 13.255], [8.506, 8.767, 16.163], [4.216, 5.734, 12.522], [7.124, 4.626, 13.613], [8.013, 5.528, 19.597], [3.954, 5.288, 16.759], [8.352, 2.047, 17.257], [10.099, 2.043, 20.121], [9.608, 10.334, 11.863], [7.16, 5.137, 16.434], [6.238, 9.406, 13.7], [0.189, 3.836, 18.139], [1.848, 10.545, 13.307], [4.379, 6.802, 13.911], [7.189, 3.984, 15.191], [5.987, 2.696, 15.106], [8.116, 5.62, 12.586], [0.947, 2.185, 15.709]]}, "run_times": ["melt and quench of 2 cells with the learned potential PET-MAD, 64 runs (168 atoms): 2,081 to 5,471 s each on 4 vCPUs (AMD EPYC, Intel Xeon).", "r²SCAN relaxation, 127 runs (168 atoms): 105 to 749 s each on 16 vCPUs (AMD EPYC, Intel Xeon).", "HSE06 single point, 4 runs (168 atoms): 431 to 1,491 s each on 16 vCPUs (AMD EPYC, Intel Xeon)."]}